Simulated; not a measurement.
{"formula": "Sn4TeSe2S", "space_group": "P2/m", "property": "band gap", "method": {"name": "HSE06, without phonons or spin–orbit coupling, but for the values that name the coupling", "program": "dft", "known_error": "In our tests HSE06 closed several narrow gaps, of up to 0.3 eV, and an optical one of 0.75 eV. A zero can also be false where the real crystal has a lower symmetry."}, "notes": ["The calculation keeps the crystal's symmetry, so it could miss a gap that needs orbitals or charges to order, or atoms to pair."], "structure": {"cell": {"a": 7.373, "b": 4.268, "c": 7.39, "beta": 109.56}, "sites": [["Sn", "2m", 0.2615, 0, 0.751], ["Sn", "2n", 0.2651, 0.5, 0.2568], ["Te", "1a", 0, 0, 0], ["Se", "1f", 0, 0.5, 0.5], ["Se", "1g", 0.5, 0, 0.5], ["S", "1e", 0.5, 0.5, 0]], "relaxed_in": "r²SCAN+rVV10", "starting_structure": "a calculated one from the Alexandria database"}, "values": {"band_gap_eV": 0.0, "band_gap_with_spin_orbit_eV": 0.0}, "ground_state": {"method": "r²SCAN+rVV10", "program": "dft", "energy_above_hull_meV_per_atom": 74, "band_gap_eV": 0.0, "band_gap_with_spin_orbit_eV": 0.0, "magnetic_order": "none"}, "notes_on_the_results": {"notes": ["The valence and conduction bands overlap, by at least 0.26 eV.", "When HSE06 is made self-consistent with spin–orbit coupling, any gap is still under 0.05 eV."]}, "run_times": {"this_property": ["HSE06 single point with band energies (8 atoms, 80 k-points, bands at 7 k-points): 2.8 min on 16 vCPUs (AMD EPYC).", "HSE06+SOC single point with band energies (8 atoms, 80 k-points, bands at 3 k-points): 15 min on 32 vCPUs (AMD EPYC).", "Together these used 8.6 vCPU-hours."]}}